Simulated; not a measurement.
{"formula": "C5H7Br3N2", "space_group": "P2_1/c", "property": "effective masses", "method": {"name": "r²SCAN+rVV10 without spin–orbit coupling or phonons, as the bare bands' conductivity masses, averaged over each edge's carriers at 300 K", "program": "The DFT code and BoltzTraP2 26.3.1"}, "notes": ["A carrier's mass is the harmonic mean over directions.", "The distance to the next band is the least at one k-point, among the states within 0.1 eV of the edge.", "Coordinates of k are in the reciprocal axes of the conventional cell.", "The remaining notes are on the crystal's structure and ground state.", "In a crystal of molecules, the gap in r²SCAN+rVV10 was typically 35 to 45% narrower than by G₀W₀ in our tests."], "values": {"electron_mass_mₑ": 5.8, "electron_masses_by_direction_mₑ": {"at 19° from [101]": 4.1, "along b": 6.7, "at 28° from a": 7.9}, "electron_density_of_states_mass_mₑ": 5.6, "effective_density_of_conduction_states_at_300_K_per_cm3": 3.3e+20, "conduction_bottom_at": "zone-boundary point k = (0.5, 0, 0)", "distance_to_the_next_conduction_band_eV": 0.0, "hole_mass_mₑ": 14, "hole_masses_by_direction_mₑ": {"along b": 9.6, "at 3° from the normal to the bc plane": 15, "at 3° from c": 21}, "hole_density_of_states_mass_mₑ": 13, "effective_density_of_valence_states_at_300_K_per_cm3": 1.1e+21, "valence_top_at": "zone-boundary point k = (0.5, 0, 0)", "distance_to_the_next_valence_band_eV": 0.0}, "structure": {"cell": {"a": 5.565, "b": 11.156, "c": 14.266, "beta": 103.9}, "sites": [["C", "4e", 0.0242, 0.1316, 0.4097], ["C", "4e", 0.057, 0.1523, 0.7805], ["C", "4e", 0.2411, 0.1891, 0.8677], ["C", "4e", 0.433, 0.2168, 0.5019], ["C", "4e", 0.4228, 0.689, 0.5116], ["H", "4e", 0.0077, 0.2273, 0.7307], ["H", "4e", 0.0414, 0.6224, 0.0245], ["H", "4e", 0.092, 0.0456, 0.3904], ["H", "4e", 0.1106, 0.6181, 0.7014], ["H", "4e", 0.1269, 0.662, 0.1489], ["H", "4e", 0.1345, 0.0802, 0.7456], ["H", "4e", 0.4874, 0.558, 0.6278], ["N", "4e", 0.2245, 0.2184, 0.4258], ["N", "4e", 0.4542, 0.1325, 0.9051], ["Br", "4e", 0.1186, 0.638, 0.437], ["Br", "4e", 0.4135, 0.0859, 0.222], ["Br", "4e", 0.4799, 0.1057, 0.6018]], "relaxed_in": "r²SCAN+rVV10", "starting_structure": "a measured one from the Crystallography Open Database"}, "ground_state": {"method": "r²SCAN+rVV10", "program": "dft", "energy_above_hull_meV_per_atom": 252, "magnetic_order": "none"}, "notes_on_the_results": {"on_the_method": {"known_error": "We have no test on crystals of molecules or on bands as narrow as its electrons' and holes', whose masses depend strongly on the functional, and whose real carriers often hop as small polarons."}}, "run_times": {"this_property": ["r²SCAN+rVV10 single point with band energies, 6 runs (68 atoms, 12 k-points): from 15 s (bands at 1 k-point) to 3.8 min (bands at 320 k-points) on 16 vCPUs (Intel Xeon), summing to 12 min.", "BoltzTraP2, band interpolation and Boltzmann transport (68 atoms, 22 bands, 282 irreducible k-points): 5 s on 4 vCPUs (AMD EPYC).", "Together these used 3.2 vCPU-hours."]}}